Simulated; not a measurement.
{"formula": "LaYCu4", "space_group": "Immm", "property": "optical response and colour of a metal", "method": {"name": "r²SCAN", "program": "dft", "known_error": "In our tests on 21 metals, its reflectance near 633 nm missed the measured one by 4 percentage points in the median, but by 19 to 28 in copper, TiN and AuAl₂, and in an earlier test by 38 in VN."}, "notes": ["The spectrum is that of independent particles, without local fields or spin–orbit coupling. The free electrons' damping isn't calculated, but taken as 0.1 eV. The transitions between bands are smeared by 0.1 eV, and their lifetimes, which would smooth peaks and dips, are left out.", "A reflectance is a flat surface's at normal incidence, and the colour is that of its mirror reflection in daylight. They and ε are means over polarisations. The film is free-standing and has that mean ε, and the sunlight is AM1.5G. The sphere is far smaller than the wavelength, and a value for a range is a mean over photon energy. The dip is the lowest clear local minimum from 390 to 750 nm, and its place is only rough.", "r²SCAN puts the filled d bands of Cu too high, so any transitions from them begin too low, in a true metal by some tenths of an eV. r²SCAN misplaces the f levels of La, so the transitions from or to them are unreliable.", "The lowest plasmon is taken as the first energy at which ε₁ rises through zero with an ε₂ under 2, or under 5 if that zero is sharp. The strongest peak of energy loss can lie far higher. Over 8 eV ε₁ often grazes zero, so the plasmon can be many eV wide, and another zero could have counted. Its energy hasn't been tested against measurement."], "caution": "The crystal's structure or ground state is in some doubt; see the notes after the results.", "structure": {"cell": {"a": 4.233, "b": 7.358, "c": 7.469}, "sites": [["La", "2a", 0, 0, 0], ["Y", "2c", 0.5, 0.5, 0], ["Cu", "8l", 0, 0.3338, 0.2415]], "relaxed_in": "r²SCAN", "starting_structure": "a guess, made by putting other elements into another crystal's structure, and relaxing or resizing it with learned potentials"}, "values": {"unscreened_plasma_energy_of_free_electrons_eV": 4.46, "least_unscreened_plasma_energy_over_polarisations_eV": 3.3, "polarisation_of_plasmon_and_onset": "along a", "lowest_plasmon_eV": 11.96, "interband_onset_eV": null, "reflectance_percent": {"450 nm": 42, "550 nm": 63, "633 nm": 76, "650 nm": 77}, "permittivity_at_633_nm": {"ε1": -13, "ε2": 7.9}, "dip_in_reflectance": {"wavelength_nm": 480, "reflectance_percent": 38}, "interband_ε2": {"0.5 eV": 94, "0.75 eV": 76, "1 eV": 45, "1.25 eV": 30, "1.5 eV": 19, "2 eV": 7.1, "3 eV": 10, "5 eV": 4.6}, "plasmonic_quality_−ε1/ε2_at_633_nm": 1.6, "colour_CIELAB": {"L*": 83, "a*": 9, "b*": 21, "C*": 23}, "sunlight_absorbed_by_an_opaque_piece_percent": 30, "daylight_through_a_10_nm_film_percent": 50, "width_of_hyperbolic_range_eV": 0.0, "absorption_of_a_small_sphere_in_water_um2_per_um3": {"400 to 700 nm": 27, "700 to 1350 nm": 3.3}, "mean_interband_ε2_from_800_to_2500_nm": 51}, "ground_state": {"method": "r²SCAN", "program": "dft", "energy_above_hull_meV_per_atom": 11, "magnetic_order": "none"}, "notes_on_the_results": {"notes": ["The free electrons' plasma energy is 4.46 eV (5.1 along a, 4.8 along b and 3.3 along c). The plasmon is given for light polarised along a, where the crystal conducts best. That polarisation's ε₁ first rises through zero at 6.08 eV, but with an ε₂ of 3.9 that is too damped to count as a plasmon. With such a loss a zero counts only if its width is under a fifth of its energy, and this one's width is more than that energy. The lowest zero that is sharp, or has little loss, is the plasmon at 11.96 eV.", "Up to 8 eV, the mean ε₂ of the transitions between bands has a local peak of 10 at 3.0 eV. For light polarised along a, the ε₂ of the transitions between bands is already over 1 at 0.3 eV, the lowest energy that is looked at, so no onset is given. A clear window, in which it stays under 1 just above the plasmon, is looked for only where the plasmon lies under 5 eV.", "At 633 nm, depending on the polarisation, it reflects 80% along a, 78% along b and 71% along c, a contrast of 9 points.", "Between 0.5 and 5 eV, a small sphere of it in water absorbs with its most prominent peak at 2.35 eV, where its cross-section for each volume is 48 μm² per μm³ and ε is −4.0 + 5.1i for the polarisation that absorbs most. By 5 eV that cross-section has risen further, to 103. The sphere's plasmon needs ε₁ near −3.5 and a small ε₂.", "From 2.55 eV to 3.44 eV, ε₁ is negative for one polarisation and positive for another, and that is the widest of several such stretches. But to count as hyperbolic it has to be larger in size than ε₂ in both, and no such range is 0.05 eV wide. Within that stretch it comes nearest at 2.88 eV, where ε is −2.2 + 10i along a, −1.9 + 10i along b and 2.1 + 10i along c.", "The remaining notes are on the crystal's structure and ground state.", "The crystal's relaxation moved far from the starting structure.", "The crystal's relaxation began in space group Imm2 with 6 atoms in the primitive cell, and ended within 0.03 Å of the higher symmetry of space group Immm."]}, "run_times": {"this_property": ["r²SCAN single point with independent-particle optics (6 atoms, 500 k-points, 250-point k-mesh for the optics, 102 bands, k·p interpolation between the k-points): 1.7 min on 4 vCPUs (AMD EPYC)."]}}